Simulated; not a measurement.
{"formula": "CsTa2(P3O10)(PO4)2", "space_group": "P-1", "property": "orbital make-up of the electronic states", "method": {"name": "r²SCAN, with Löwdin's projections of the states", "program": "our DFT code", "known_error": "In our tests on 61 crystals, our DFT code and VASP agreed within 0.05 eV on a centre and 1 point on a share nine times in ten, but another choice of orbitals often changes a share by 10 to 60% of itself, and typically moves a centre by 0.1 eV, or by 0.3 for an early metal's d and 0.7 for a metal's p."}, "notes": ["Our DFT code projects the states on free atoms' orbitals, made orthogonal by Löwdin's method, and our own script averages over energy, so counts and shares are approximate.", "A shell's centre is the mean energy of the middle 80% of its filled states, over all its element's atoms, and its marks are the means around their 10% and 90% points. Its count includes its share of the bonds, so a formally empty shell has one too.", "What a shell has below the lowest energy that is counted, as in the 2s bands of N, O and F, is left out, so its count can be short.", "Energies are from the valence-band top, and states are counted down to −12 eV, or −17 for Cs 5p. A shell may have gaps between its marks, so its centre is a mean and needn't be a level. Weight in a distant band can pull a mark far out, and the centre too.", "The shares of the highest filled and the lowest empty state are means over any states that are degenerate with them. Those within 0.3 eV can differ, since a flatter band nearby can outweigh that state.", "The rest of the states lies in shells that aren't named, such as most elements' outer s, or in no orbital, as between the atoms. Most metals' empty p shells aren't projected on, so their neighbours' counts and shares take in part of that weight.", "The empty d shell of Cs isn't projected on, so the other atoms' shares take in part of that weight.", "These states are calculated without spin–orbit coupling, which would split Cs 5p and Ta 5d.", "The remaining notes are on the crystal's structure and ground state.", "In a wide-gap oxide of Ti, V, Nb, Ta, Mo or W, the gap in r²SCAN is typically 0 to 15% below the measured edge of absorption, by our tests."], "structure": {"cell": {"a": 5.16, "b": 10.989, "c": 14.453, "alpha": 82.8, "beta": 86.79, "gamma": 84.69}, "sites": [["Cs", "2i", 0.203, 0.3989, 0.1214], ["Ta", "2i", 0.2014, 0.2107, 0.4907], ["Ta", "2i", 0.2491, 0.9425, 0.1469], ["P", "2i", 0.1013, 0.4135, 0.6536], ["P", "2i", 0.2034, 0.2685, 0.8319], ["P", "2i", 0.2797, 0.8721, 0.922], ["P", "2i", 0.292, 0.9462, 0.3885], ["P", "2i", 0.3068, 0.6473, 0.6386], ["O", "2i", 0.0418, 0.7991, 0.1781], ["O", "2i", 0.0499, 0.8971, 0.441], ["O", "2i", 0.0667, 0.9464, 0.8596], ["O", "2i", 0.063, 0.7236, 0.5955], ["O", "2i", 0.0908, 0.3352, 0.5724], ["O", "2i", 0.1459, 0.5339, 0.3084], ["O", "2i", 0.1786, 0.3603, 0.8977], ["O", "2i", 0.2447, 0.9308, 0.016], ["O", "2i", 0.2645, 0.7385, 0.9343], ["O", "2i", 0.2614, 0.954, 0.2845], ["O", "2i", 0.2758, 0.3284, 0.7263], ["O", "2i", 0.2923, 0.5128, 0.6082], ["O", "2i", 0.3185, 0.0751, 0.4155], ["O", "2i", 0.3228, 0.6499, 0.7387], ["O", "2i", 0.4307, 0.1676, 0.8461], ["O", "2i", 0.4595, 0.3084, 0.4248], ["O", "2i", 0.4568, 0.0858, 0.1229], ["O", "2i", 0.4656, 0.138, 0.583]], "relaxed_in": "r²SCAN", "starting_structure": "a calculated one from the Materials Project"}, "values": {"filled_shells": {"Cs 5p": {"electrons_per_atom": 6.0, "centre_eV": -4.89, "lower_mark_eV": -5.2, "upper_mark_eV": -3.9}, "Ta 5d": {"electrons_per_atom": 2.3, "centre_eV": -5.26, "lower_mark_eV": -8.8, "upper_mark_eV": -2.4}, "P 3p": {"electrons_per_atom": 1.1, "centre_eV": -5.61, "lower_mark_eV": -8.9, "upper_mark_eV": -1.7}, "O 2p": {"electrons_per_atom": 5.0, "centre_eV": -3.3, "lower_mark_eV": -7.5, "upper_mark_eV": -0.6}}, "shares_within_0.3_eV_of_the_valence_band_top_percent": {"O 2p": 95, "P 3p": 2, "Ta 5d": 1, "the rest": 3}, "shares_within_0.3_eV_of_the_conduction_band_bottom_percent": {"Ta 5d": 70, "O 2p": 17, "P 3p": 6, "the rest": 7}, "shares_of_the_highest_filled_state_percent": {"O 2p": 96, "P 3p": 2, "the rest": 2}, "shares_of_the_lowest_empty_state_percent": {"Ta 5d": 72, "O 2p": 14, "P 3p": 7, "the rest": 7}}, "ground_state": {"method": "r²SCAN", "program": "our DFT code", "energy_above_hull_meV_per_atom": 0, "magnetic_order": "none"}, "notes_on_the_results": {"notes": ["The highest energy at which Cs 5p holds most of the states is −4.87 eV, with no empty range between that and the next filled states."]}, "run_times": {"this_property": ["Our DFT code, r²SCAN single point with density of states (52 atoms, 45 k-points, 220-point k-mesh for the density of states): 4.0 min on 16 vCPUs (Intel Xeon)."]}}